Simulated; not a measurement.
{"subject": "Segregation of Ti in place of Si to the (131) twin boundary of TiSi2 (C54)", "series": ["Guests in place of Si at the (131) twin boundary of TiSi2 (C54), in which the guest changes", "Ti in place of Si at the grain boundaries of TiSi2 (C54), in which the boundary changes"], "method": "Plane-wave PAW r²SCAN, at a cutoff of 360 eV, with no spin–orbit coupling, zero-point energy or entropy. The periodic cell has 144 sites and one guest for every 0.73 nm² of the boundary, 8.3 Å from its images. Its size is fixed, and its second boundary, whose atoms are held, is 13.7 Å away. The learned potential PET-MAD proposed forms at the boundary from 75 starts. r²SCAN relaxed 7 of those forms, mostly the likeliest to be lowest. The perfect crystal, in a cell of 96 sites, was searched likewise. A guest beside a vacancy wasn't tried, and a large one may lie lower there. Relaxations ran to 0.015 eV/Å, looser than the program's default, on 5 k-points with a Gaussian smearing of 0.25 eV. Each energy is a single point on 27 k-points, at a smearing of 0.15 eV, with a search for lower electronic states, extrapolated to no smearing. In those the program solves a few k-points and interpolates to the rest, which isn't its default, and the search's trials take a coarser mesh. The other cells' meshes are about as dense. The other methods are such single points on r²SCAN's lowest structures, scaled to their own volume of TiSi2: PBEsol (330 eV, lengths × 0.996) and RPBE (330 eV, lengths × 1.0114). Neighbours are an element's atoms up to 1.25 times as far as its nearest. A segregation energy is a form's energy less that of the guest's lowest form in the perfect crystal, so a negative one means that the boundary binds it. Whether the guest would dissolve or precipitate isn't tested.", "known_errors": "In our tests on 6 cases in conducting compounds, twice the area moved the lowest segregation energy by 0.03 eV on average (3% of the mean size, and at most 0.05 eV), and the change in the work of separation by 0.02 eV on average (2% of the mean size, and at most 0.03 eV). Harder searches on other potentials found a form over 0.05 eV lower, in the bulk or at the boundary, in 1 of 20 random cases, and on the faces in 1 of 20. The wider cells were of NiAl, RuAl and TiN, the searches were in those, ZrN and TaN, and neither had a silicide or an antisite.", "lab_check": "Too few measurements could be compared to pass or fail our segregation energies in conducting compounds. Against the only one, a loosely measured free energy in NiAl, r²SCAN bound the guest too strongly, by 438% of the measured size.", "clean_boundary": {"method": "r²SCAN", "crystal": "C54", "disorientation_deg": 66.71, "energy_J_m2": 0.543, "excess_volume_A": -0.03, "work_of_separation_J_m2": 3.09, "roomiest_hole_radius_A": 1.89, "roomiest_hole_radius_in_the_bulk_A": 1.74, "repeat_in_coincidence_cells": 1, "found_by": "A search of 1,175 trials on interatomic potentials, ranked by the learned PET-MAD, varied the grains' slide, the boundary's number of atoms and its repeat, at the crystal's composition. r²SCAN relaxed the lowest candidates, and this is the lowest of those that ended soundly, or the simplest that ties with it."}, "in_the_perfect_crystal": [{"form": "in place of Si", "r²SCAN": {"site_without_the_guest": {"neighbours": "5 Si at a mean 2.66 Å and 5 Ti at a mean 2.67 Å", "Voronoi_volume_A3": 13.9}, "guest_to_neighbours_A": {"Si": [2.6, 2.61, 2.71, 2.71, 2.74, 3.05, 3.05, 3.19, 3.19], "Ti": [2.62, 2.62, 2.77, 2.82, 2.83]}, "guest_Voronoi_volume_A3": 14.4, "largest_move_of_the_host_A": 0.1, "guest_Bader_charge_e": 1.01, "guest_Hirshfeld_moment_muB": 0.0}, "PBEsol": {"guest_Hirshfeld_moment_muB": 0.0}, "RPBE": {"guest_Hirshfeld_moment_muB": 0.0}}], "at_the_boundary": [{"form": "in place of Si, 0.4 Å from the plane", "such_places_per_nm2": 2.74, "r²SCAN": {"site_without_the_guest": {"neighbours": "6 Si at a mean 2.68 Å and 4 Ti at a mean 2.67 Å", "Voronoi_volume_A3": 14.1}, "guest_off_that_site_A": 0.76, "guest_to_neighbours_A": {"Si": [2.47, 2.58, 2.6, 2.6, 2.65, 2.76, 2.93], "Ti": [2.75, 2.89, 2.9, 3.16]}, "guest_Voronoi_volume_A3": 15.0, "largest_move_of_the_host_A": 0.46, "guest_Bader_charge_e": 1.12, "guest_Hirshfeld_moment_muB": 0.0, "segregation_energy_eV": -0.99}, "PBEsol": {"guest_Hirshfeld_moment_muB": 0.0}, "RPBE": {"guest_Hirshfeld_moment_muB": 0.0}}, {"form": "in place of Si, 0.9 Å from the plane (the roomiest site)", "such_places_per_nm2": 2.74, "r²SCAN": {"site_without_the_guest": {"neighbours": "5 Si at a mean 2.64 Å and 4 Ti at a mean 2.63 Å", "Voronoi_volume_A3": 14.2}, "guest_to_neighbours_A": {"Si": [2.49, 2.59, 2.6, 2.78, 2.78, 3.01, 3.04, 3.1], "Ti": [2.59, 2.72, 2.84, 2.88]}, "guest_Voronoi_volume_A3": 14.7, "largest_move_of_the_host_A": 0.24, "guest_Bader_charge_e": 1.06, "guest_Hirshfeld_moment_muB": 0.0, "segregation_energy_eV": -0.54}}, {"form": "in place of Si, 0.4 Å from the plane", "such_places_per_nm2": 2.74, "r²SCAN": {"site_without_the_guest": {"neighbours": "5 Si at a mean 2.80 Å and 6 Ti at a mean 2.63 Å", "Voronoi_volume_A3": 14.1}, "guest_off_that_site_A": 0.34, "guest_to_neighbours_A": {"Ti": [2.59, 2.72, 2.75, 2.81, 2.86, 2.86], "Si": [2.68, 2.7, 2.72, 2.75, 2.77, 2.84, 3.32]}, "guest_Voronoi_volume_A3": 14.7, "largest_move_of_the_host_A": 0.23, "guest_Bader_charge_e": 0.95, "guest_Hirshfeld_moment_muB": 0.0, "segregation_energy_eV": -0.53}}, {"form": "in place of Si, 2.7 Å from the plane", "such_places_per_nm2": 2.74, "r²SCAN": {"site_without_the_guest": {"neighbours": "5 Si at a mean 2.63 Å and 5 Ti at a mean 2.67 Å", "Voronoi_volume_A3": 13.7}, "guest_to_neighbours_A": {"Si": [2.54, 2.59, 2.67, 2.69, 2.71, 3.02, 3.05, 3.09], "Ti": [2.61, 2.61, 2.78, 2.83, 2.84]}, "guest_Voronoi_volume_A3": 14.1, "largest_move_of_the_host_A": 0.18, "guest_Bader_charge_e": 1.0, "guest_Hirshfeld_moment_muB": 0.0, "segregation_energy_eV": -0.41}}, {"form": "in place of Si, 1.4 Å from the plane", "such_places_per_nm2": 2.74, "r²SCAN": {"site_without_the_guest": {"neighbours": "6 Si at a mean 2.67 Å and 4 Ti at a mean 2.64 Å", "Voronoi_volume_A3": 13.8}, "guest_off_that_site_A": 0.33, "guest_to_neighbours_A": {"Si": [2.49, 2.54, 2.64, 2.67, 2.78, 2.84, 2.94, 3.08], "Ti": [2.74, 2.76, 2.78, 2.94]}, "guest_Voronoi_volume_A3": 14.7, "largest_move_of_the_host_A": 0.34, "guest_Bader_charge_e": 1.13, "guest_Hirshfeld_moment_muB": 0.0, "segregation_energy_eV": -0.38}}, {"form": "in place of Si, 1.9 Å from the plane (the tightest site)", "such_places_per_nm2": 2.74, "r²SCAN": {"site_without_the_guest": {"neighbours": "6 Si at a mean 2.69 Å and 5 Ti at a mean 2.66 Å", "Voronoi_volume_A3": 13.6}, "guest_to_neighbours_A": {"Si": [2.56, 2.56, 2.66, 2.67, 2.75, 2.83], "Ti": [2.58, 2.6, 2.73, 2.76, 2.94]}, "guest_Voronoi_volume_A3": 14.1, "largest_move_of_the_host_A": 0.12, "guest_Bader_charge_e": 0.95, "guest_Hirshfeld_moment_muB": 0.0, "segregation_energy_eV": -0.35}}], "lowest_form": {"segregation_energy_eV": {"r²SCAN": -0.99, "PBEsol": -0.97, "RPBE": -0.91}, "agreement": "The methods agree on the sign. In r²SCAN, PBEsol and RPBE the boundary binds the guest. They span 0.08 eV, or 8% of the largest."}, "cohesion": {"method": "The cell is parted at the weakest cut that was found for the clean boundary (others may be as weak) by 13 Å of vacuum, with a dipole correction, and relaxed. The change in the work of separation is the guest's energy on the faces less that in its lowest form at the boundary (Rice and Wang's measure), so a positive one strengthens it and a negative one embrittles it. This is ideal brittle parting, with no plasticity, and it matters only as far as the guest gathers there. r²SCAN relaxed 3 of the potential's forms on the faces.", "lab_check": "Too few measurements could be compared to pass or fail our changes to cohesion in conducting compounds. r²SCAN had the right sign for 0 of 2 guests that mechanical tests find to strengthen NiAl's boundaries, or for 2 of 2 with the guest left where the cut finds it. No other compound was checked.", "with_the_guest_in_its_lowest_form_on_or_just_under_either_face": {"form": "in place of Si, 0.4 Å beneath the outermost plane of a face that ends in Si and Ti, though open to the vacuum", "r²SCAN": {"site_without_the_guest": {"neighbours": "5 Si at a mean 2.76 Å and 4 Ti at a mean 2.64 Å"}, "guest_to_neighbours_A": {"Si": [2.51, 2.66, 2.69, 2.91, 2.91, 2.96], "Ti": [2.69, 2.74, 2.89, 2.97]}, "largest_move_of_the_host_A": 0.24, "guest_Bader_charge_e": 1.06, "guest_Hirshfeld_moment_muB": 0.11, "change_in_work_function_eV": -0.07, "segregation_energy_eV": -1.04}, "PBEsol": {"guest_Hirshfeld_moment_muB": 0.0}, "RPBE": {"guest_Hirshfeld_moment_muB": 0.0}, "change_in_work_of_separation_eV_per_guest": {"r²SCAN": -0.05, "PBEsol": 0.01, "RPBE": -0.04}, "at_this_coverage": {"r²SCAN": {"J_m2": -0.01, "percent_of_the_clean_work": -0.4}}, "agreement": "In r²SCAN, PBEsol and RPBE the value is within 0.05 eV of zero."}, "with_the_guest_left_where_that_cut_finds_it": {"form": "in place of Si, in the outermost plane of a face that ends in Si and Ti", "r²SCAN": {"site_without_the_guest": {"neighbours": "4 Si at a mean 2.57 Å and 3 Ti at a mean 2.70 Å"}, "guest_off_that_site_A": 0.4, "guest_to_neighbours_A": {"Si": [2.54, 2.62, 2.71, 2.72, 2.89], "Ti": [2.72, 2.93, 2.96]}, "largest_move_of_the_host_A": 0.39, "guest_Bader_charge_e": 1.05, "guest_Hirshfeld_moment_muB": 0.95, "change_in_work_function_eV": -0.1, "segregation_energy_eV": -1.0}, "PBEsol": {"guest_Hirshfeld_moment_muB": 0.32}, "RPBE": {"guest_Hirshfeld_moment_muB": 0.6}, "change_in_work_of_separation_eV_per_guest": {"r²SCAN": -0.01, "PBEsol": 0.11, "RPBE": 0.06}, "at_this_coverage": {"r²SCAN": {"J_m2": 0.0, "percent_of_the_clean_work": -0.1}}, "agreement": "In PBEsol and RPBE it raises the work of this parting, which isn't the easiest. In r²SCAN the value is within 0.05 eV of zero. They span 0.12 eV, or 109% of the largest."}}, "structure": {"about": "The lowest form at the boundary, relaxed in r²SCAN, in Å, from the guest outwards. The boundary is normal to z.", "cell": [[6.264, 7.484, 0.0], [-3.506, 7.484, 0.0], [0.0, 0.0, 27.433]], "atoms": "Ti 0.00 0.00 0.00; Si -2.32 0.40 0.74; Si 0.77 -0.88 -2.30; Si -1.77 -0.54 -1.83; Si 0.59 -0.90 2.37; Si -0.70 -2.43 0.78; Ti 1.80 -2.08 0.00; Si 2.66 0.23 0.66; Ti -0.69 1.56 2.34; Ti -0.36 1.63 -2.38; Si -0.82 2.82 -0.09; Ti 1.65 2.61 0.67; Si 2.09 2.07 -1.78; Ti -0.60 -2.96 -1.70; Ti -1.90 -1.27 2.81; Si 1.79 1.18 2.95; Ti -3.13 -1.89 0.01; Si 3.18 -0.57 -1.73; Si -2.77 2.17 -1.81; Ti 2.99 -1.35 2.89; Ti 2.01 0.52 -3.98; Si 1.89 -3.31 -2.38; Si -3.14 1.21 2.98; Si 1.66 -3.47 2.37; Si -0.44 0.11 -4.63; Si -0.64 0.02 4.65; Si 0.59 3.70 2.87; Si -1.71 -1.96 -3.98; Si -4.20 -0.84 -2.18; Si -0.80 -3.77 2.87; Ti 0.23 -4.78 0.65; Ti 0.78 4.47 -1.70; Ti -2.88 0.52 -3.94; Si -2.22 -4.38 -0.08; Si -4.36 -0.87 2.25; Si -3.02 -3.32 -2.34; Si 0.85 3.01 -4.07; Si 0.71 5.07 0.78; Ti 0.73 -2.34 -4.60; Ti 0.53 -2.45 4.61; Si -3.23 -3.43 2.34; Si 1.80 -0.32 5.17; Si 3.19 -1.97 -4.01; Si -1.60 2.65 -4.59; Si -1.81 2.57 4.61; Ti 0.64 2.17 5.19; Si -3.08 -0.31 5.14; Si -0.54 -4.46 -4.06; Si 3.08 2.57 4.59; Si -1.92 -2.82 5.19; Si 3.29 2.65 -4.57; Si 4.23 0.03 4.64; Si 4.46 0.12 -4.60; Ti -1.73 -5.83 -2.30; Si 0.83 1.52 -6.27; Ti -2.08 -5.92 2.26; Si 1.99 -1.00 -6.33; Si -0.45 -1.36 -6.84; Si -0.54 4.65 5.21; Si -0.62 -1.43 6.84; Si -2.88 -1.00 -6.33; Si -1.08 -6.97 0.02; Ti 1.90 5.03 4.61; Ti -1.61 1.12 -6.88; Ti -1.80 1.04 6.89; Ti 2.12 5.13 -4.61; Ti -1.72 -3.49 -6.31; Ti -0.75 -5.32 5.19; Ti -0.34 4.00 -6.31; Si 0.64 0.65 7.50; Ti 3.08 1.05 6.89; Ti 3.28 1.12 -6.86; Ti 1.82 -1.83 7.47; Si 0.72 -3.89 -6.91; Si 1.92 3.52 6.92; Si 0.54 -3.97 6.93; Si 2.10 3.59 -6.90; Si -0.52 3.17 7.43; Ti -3.07 -1.82 7.46; Ti 0.80 -0.01 -8.59; Si -4.24 0.65 7.50; Si -0.54 -5.97 -6.27; Si -1.90 -4.30 7.43; Si -0.35 2.46 -8.62; Si 1.98 -2.49 -8.56; Si 0.75 6.06 6.84; Si 0.93 6.14 -6.82; Si -1.64 -0.41 -9.15; Si -1.76 -0.47 9.18; Si -2.91 -2.49 -8.55; Ti -4.08 -0.01 -8.58; Si 1.93 2.05 9.15; Si 2.09 2.12 -9.11; Ti -0.47 -2.88 -9.13; Ti -0.61 -2.95 9.15; Si 3.12 -0.47 9.18; Si 3.25 -0.40 -9.15; Si 0.69 -0.82 9.68; Si -2.79 2.12 -9.11; Si -2.96 2.05 9.15; Ti -0.51 1.67 9.77; Si -1.73 -5.03 -8.62; Ti 0.77 4.53 9.15; Ti 0.91 4.60 -9.12; Si 1.83 -3.34 9.74; Si -4.19 -0.82 9.68; Si -3.05 -3.34 9.74; Si -0.39 0.96 -10.82; Si 0.81 -1.57 -10.89; Ti -1.88 -5.81 9.77; Ti -1.55 3.46 -10.89; Si -1.63 -1.90 -11.37; Ti 2.05 0.57 -11.48; Ti 1.90 0.51 11.52; Si -4.08 -1.57 -10.88; Si -1.77 -2.03 11.45; Si -0.55 0.03 11.79; Ti -2.83 0.57 -11.48; Si 0.88 3.03 -11.44; Ti -2.99 0.51 11.52; Ti -2.93 -4.03 -10.88; Si 0.79 2.96 11.58; Si 3.25 -1.90 -11.37; Si 3.12 -2.03 11.45; Ti 0.69 -2.35 11.99; Si -0.50 -4.46 -11.44; Si -1.68 2.76 11.91; Si -0.58 -4.52 11.58; Si 4.33 0.03 11.79; Si 3.21 2.76 11.91; Si -1.77 -6.52 -10.82; Ti -0.35 -0.54 -13.14; Ti 2.07 5.14 11.99; Si 0.73 -3.01 -12.98; Si -1.51 1.85 -13.18; Si 3.37 1.85 -13.18; Si 0.88 1.65 -13.65; Si 2.11 4.47 -12.98; Si 2.13 -1.05 -13.70; Si -2.76 -1.05 -13.70; Ti -1.69 -3.44 -13.69; Ti -0.32 4.04 -13.69; Si -0.50 -5.83 -13.65; Ti 1.03 6.95 -13.14"}, "run_times": ["relaxations with the learned potential PET-MAD, which propose the guest's sites, 3 runs (96 to 144 atoms): 57 to 188 s each on 16 vCPUs (AMD EPYC, Intel Xeon).", "r²SCAN relaxation, 17 runs (96 to 144 atoms): 70 to 664 s each on 8 vCPUs (AMD EPYC, Intel Xeon).", "r²SCAN single point, with a search for lower electronic states, in the DFT code, 2 runs (96 atoms): 284 to 387 s each on 8 vCPUs (AMD EPYC).", "PBEsol stresses of the perfect crystal, for its lattice, in the DFT code (6 atoms): 76 s on 16 vCPUs (AMD EPYC).", "PBEsol single point, with a search for lower electronic states, in the DFT code, 2 runs (96 atoms): 183 to 220 s each on 8 vCPUs (AMD EPYC).", "RPBE stresses of the perfect crystal, for its lattice, in the DFT code (6 atoms): 59 s on 16 vCPUs (AMD EPYC).", "RPBE single point, with a search for lower electronic states, in the DFT code, 2 runs (96 atoms): 164 to 217 s each on 8 vCPUs (AMD EPYC, Intel Xeon).", "r²SCAN single point, with a search for lower electronic states, in the DFT code, 11 runs (144 atoms): 26 to 55 s each on one H200.", "PBEsol single point, with a search for lower electronic states, in the DFT code, 4 runs (144 atoms): 16 to 28 s each on one H200.", "RPBE single point, with a search for lower electronic states, in the DFT code, 5 runs (144 atoms): 17 to 33 s each on one H200.", "PBEsol single point, with a search for lower electronic states, in the DFT code (144 atoms): 26 s on one H100."]}